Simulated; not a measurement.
{"property": "adsorption energy", "adsorbate": "SiH2Cl2", "adsorbate_name": "dichlorosilane", "adsorbate_formula": "H2Cl2Si", "surface": "W(110), with half a layer of O in threefold hollows (2×1)", "series": ["Adsorption of the chlorosilanes on W(110), with half a layer of O in threefold hollows (2×1), changing the number of Cl", "Adsorption of the disubstituted silanes, SiH2X2, on W(110), with half a layer of O in threefold hollows (2×1), changing the group X", "Adsorption of SiH2Cl2 on metals with adsorbed O, changing the metal, with its usual cover of O"], "definition": "The energy of the slab with one adsorbate, less those of the relaxed clean slab and the free adsorbate, so that a negative one means binding. It has no zero-point, thermal or spin–orbit term.", "method": "Plane-wave PAW DFT, with a dipole correction and Gaussian smearing of 0.2 eV, extrapolated to none. r²SCAN+rVV10 relaxed the slabs at a cutoff of 570 eV with a Γ-centred 3×3 mesh. rev-vdW-DF2 and vdW-DF2 each relaxed the lowest structure and its references again, with no search of its own (so a looser form may be lower in it) and with the slab scaled to its own lattice, at 510 eV (570 for vdW-DF2). The free adsorbate is in a box, at Γ with 0.01 eV of smearing. The DFT code's cutoffs are the middle of a smooth edge, and its single points have its search for lower electronic states. The slab's runs have no spin.", "slab": "The slab was cut from the bulk crystal, with 4 atomic layers. The lowest 2 are held at the bulk's places. Its cell has 64 W and 8 O, and one adsorbate on one side, which is 0.88 per nm².", "search": "The learned potential PET-MAD with D3 and another learned potential proposed poses from 208 starts and 48 further moves. DFT took a few steps in 13 trials, and went on to relax 9. The search was for the whole molecule, and didn't look for its reactions, whose products may lie much lower. Starts were put in contact, so a barrier may lie between the gas and a structure here.", "known_errors": "This sort of face wasn't checked against measurements. On others r²SCAN+rVV10 mostly bound small adsorbates too strongly, with mean errors of 23% for atoms, radicals and CO on bare metals, 31% for other molecules there and 41% on bare conducting compounds. Against the RPA on its own structures, on Cu, Ru, Mo and TiN, r²SCAN+rVV10 bound molecules more strongly by 0.42 eV on average (44%, in 38 cases), and atoms and radicals by 0.45 eV (12%, in 17). rev-vdW-DF2 did so by 21% and 13%. In 70 random cases, two searches that were at least as thorough as this one differed by over 0.05 eV in five (by up to 1.2 eV, or about 50%), and in a sixth only one of them found a minimum with the molecule whole. So a lower structure is missed in a few per cent or more. In 25 cases, 1.3 to 2 times the area moved the energy by 0.02 eV on average (1%), and 0.19 at most. On ten metallic faces two more held layers moved CO's and O's energies by 0.06 eV on average (2%), and by 0.13 at most.", "adsorption_energy_eV": {"r²SCAN+rVV10": -0.52, "rev-vdW-DF2": -0.42, "vdW-DF2": -0.41}, "agreement": "The 3 functionals agree on the sign. They span 0.11 eV, or 21% of r²SCAN+rVV10's value.", "lower_product_from_another_start": {"about": "So in r²SCAN+rVV10 the whole adsorbate is at best metastable. The barrier to this wasn't calculated and may be high, and other products may lie lower.", "binding": "It is split into ClH2Si (bonded to the surface's W) and Cl (bonded to the surface's W). Within the adsorbate 1 Si–Cl bond opened.", "energy_from_the_same_zero_eV": {"r²SCAN+rVV10": -1.72, "rev-vdW-DF2": -1.49, "vdW-DF2": -0.55}}, "log10_of_the_desorption_rate_per_s": {"about": "Only an estimate, which takes the binding energy for the barrier. Its prefactor of 1e16 per second is assumed, and could be off by two or three powers of ten. Each 0.1 eV of error in the energy is about another, and r²SCAN+rVV10 mostly binds too strongly, so the true rate is probably higher, and may lie outside the range. A reaction may come first.", "150 °C": {"r²SCAN+rVV10": 10, "range_over_the_functionals": [10, 11]}, "300 °C": {"r²SCAN+rVV10": 11, "range_over_the_functionals": [11, 12]}}, "in_r²SCAN+rVV10": {"geometry": {"about": "A bond here is a distance within 0.4 Å of the sum of two covalent radii, or 0.3 Å with H.", "binding": "No atom of it is within bonding distance of the surface, and it has no ordinary hydrogen bond.", "pair_that_comes_nearest_to_a_bond_ang": {"adsorbate Cl to surface W": 3.5}, "height_of_its_lowest_Cl_over_the_outermost_O_ang": 2.19, "its_most_changed_bonds_free_and_adsorbed_ang": {"Si–Cl": [[2.04, 2.052], [2.04, 2.05]], "Si–H": [[1.473, 1.469], [1.473, 1.472]]}, "largest_move_in_the_slab_but_for_H_ang": {"O": 0.02}, "shortest_distance_to_its_periodic_images_ang": 7.61}, "parts_of_the_energy_eV": {"straining_the_slab": 0.01, "straining_the_adsorbate": 0.01, "joining_the_two_in_those_shapes": -0.54}, "rVV10's_term_within_the_whole_eV": -0.36, "bader_charges_e": {"net_on_the_adsorbate's_atoms": 0.01}, "dipole_of_the_free_adsorbate_debye": 1.12, "work_function_clean_and_covered_eV": [5.13, 4.59], "d_band_centre_of_the_clean_site_from_the_fermi_level_eV": {"W": -0.18}, "vibrations": {"about": "Harmonic and unscaled. The slab is fixed. Modes against the surface are rough, and those under 100 cm⁻¹ aren't listed.", "free_per_cm": [2277, 2264, 956, 874, 713, 596, 584, 522, 186], "adsorbed_per_cm": [2303, 2271, 941, 845, 696, 586, 555, 511, 185], "change_of_zero_point_energy_on_adsorption_eV": 0.01}, "other_relaxed_structures": [{"binding": "Its Cl is near enough to the surface's W for a long or partial bond.", "closest_bonds": ["adsorbate Cl (which had bonds to 1 Si) to surface W (which had 1 O among its neighbours), 3.30 Å"], "energy_from_the_same_zero_eV": -0.48}, {"binding": "1 of its Cl is bonded to 1 W of the surface.", "closest_bonds": ["adsorbate Cl (which had bonds to 1 Si) to surface W (which had 1 O among its neighbours), 3.01 Å"], "energy_from_the_same_zero_eV": -0.47}, {"binding": "No atom of it is within bonding distance of the surface, and it has no ordinary hydrogen bond.", "energy_from_the_same_zero_eV": -0.47}], "structure": {"about": "In Å, from the slab's nearest atom, with z along the outward normal.", "cell_ang": [[10.951, 0.0, 0.0], [-3.65, 10.325, 0.0], [0.0, 0.0, 29.0]], "adsorbate": ["Si -1.95 0.65 2.93", "H -0.64 1.13 2.47", "H -2.07 0.58 4.40", "Cl -2.27 -1.24 2.19", "Cl -3.42 1.90 2.24"], "nearest_atoms_of_the_slab": ["O 0.00 0.00 0.00", "O -0.91 2.57 0.00", "O -4.57 -2.59 -0.01", "W -1.45 -0.84 -1.18", "W -2.36 1.75 -1.20", "O -5.49 -0.01 -0.01", "W -4.99 1.64 -1.15", "O -6.40 2.57 0.00", "W -4.08 -0.94 -1.15", "W 0.50 1.64 -1.15"]}}, "as_the_other_functionals_relaxed_it": {"rev-vdW-DF2": {"lattice_longer_by_percent": 0.3, "distance_from_its_Cl_to_W_ang": 3.54}, "vdW-DF2": {"lattice_longer_by_percent": 2.7, "distance_from_its_Cl_to_W_ang": 3.84}}, "orbital_levels_from_the_vacuum_eV": {"about": "An empty level within 1.2 eV of the vacuum is left out.", "r²SCAN+rVV10": {"free_adsorbate": {"highest_filled": -8.08}}}, "runs_below": "They are those on the slab with its adsorbate, and any that ran out of memory. The references' had like inputs, and are left out with their warnings. The first steps were stopped after six on purpose, which the DFT code can call a failure.", "run_times": ["relaxations with a learned potential, and not DFT (77 atoms): 18 s on one shared H100.", "search for poses with the learned potential PET-MAD-S 1.6.0 and D3 (77 atoms): 383 s on 16 vCPUs (Intel Xeon).", "r²SCAN+rVV10 first steps from several poses in the DFT code, 4 runs (77 atoms): 935 to 2,091 s each on 8 vCPUs (AMD EPYC, Intel Xeon).", "r²SCAN+rVV10 relaxation, 8 runs (77 atoms): 129 to 1,245 s each on 8 vCPUs (AMD EPYC).", "r²SCAN+rVV10 forces at displaced structures, for vibrations, in the DFT code (77 atoms): 4,660 s on 8 vCPUs (AMD EPYC).", "r²SCAN+rVV10 single point, 6 runs (77 atoms): 217 to 714 s each on 16 vCPUs (AMD EPYC, Intel Xeon).", "run in the DFT code that needed more memory, 3 runs: 154 to 581 s each on 8 vCPUs (AMD EPYC, Intel Xeon).", "rev-vdW-DF2 relaxation, 2 runs (77 atoms): 220 to 277 s each on 8 vCPUs (AMD EPYC, Intel Xeon).", "rev-vdW-DF2 single point, 2 runs (77 atoms): 55 to 56 s each on 16 vCPUs (AMD EPYC).", "vdW-DF2 relaxation, 2 runs (77 atoms): 242 to 565 s each on 16 vCPUs (AMD EPYC).", "vdW-DF2 single point, 2 runs (77 atoms): 76 to 77 s each on 16 vCPUs (AMD EPYC)."]}